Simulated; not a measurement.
{"formula": "SrIr2", "space_group": "P6_3/mmc", "property": "band gap", "method": {"name": "HSE06, without phonons or spin–orbit coupling", "program": "dft", "known_error": "In our tests HSE06 closed several narrow gaps, of up to 0.3 eV, and an optical one of 0.75 eV. A zero can also be false where the real crystal has a lower symmetry."}, "values": {"band_gap_eV": 0.0, "band_gap_with_spin_orbit_eV": null}, "measured": ["Measured on SrIr2 (Laves, Fd-3m): band gap 0 eV (a metal, no gap).", "Measured on SrIr2 (Fd-3m): band gap 0 eV (a metal, no gap)."], "structure": {"cell": {"a": 5.422, "c": 8.931}, "sites": [["Sr", "4f", "1/3", "2/3", 0.0683], ["Ir", "2a", 0, 0, 0], ["Ir", "6h", 0.8311, 0.6622, 0.25]], "relaxed_in": "r²SCAN", "starting_structure": "a calculated one from the Alexandria database"}, "ground_state": {"method": "r²SCAN", "program": "dft", "energy_above_hull_meV_per_atom": 56, "band_gap_eV": 0.0, "band_gap_with_spin_orbit_eV": 0.0, "magnetic_order": "none"}, "notes_on_the_results": {"notes": ["HSE06 with spin–orbit coupling wasn't run, since so plain a metal would have no gap with it either.", "The remaining notes are on the crystal's structure and ground state.", "The crystal lies 56 meV per atom above another structure of this formula, one from our own calculations in space group P4_132."]}, "run_times": {"this_property": ["HSE06 single point with band energies (12 atoms, 75 k-points, bands at 8 k-points): 41 s on 16 vCPUs (AMD EPYC)."]}}